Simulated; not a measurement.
{"formula": "Ca3Co4Ga4", "space_group": "I-43m", "property": "plasma frequency and Fermi velocity", "method": {"name": "r²SCAN", "program": "The DFT code and BoltzTraP2 26.3.1", "known_error": "In our tests on 28 metals, its plasma frequencies missed the measured ones by 13% in the median and were mostly too high, most of all in the magnets Fe and FeSn, at 1.7 and 2.6 times the measured."}, "notes": ["BoltzTraP2 interpolated the bands from 1136 irreducible k-points. The sums over the Fermi surface are at 300 K, without spin–orbit coupling, averaged over magnetic domains. The plasma frequency is Drude's, unscreened. All electrons are taken to have one mean free path λ, which isn't calculated. Correlations that make electrons heavier are left out.", "These are the figures of the magnetic order that is given, and can change much with that order.", "The remaining notes are on the crystal's structure and ground state.", "r²SCAN puts the magnetic metals Cr, Fe and Co too low in energy beside many of their compounds, so one that has been made can seem unstable, most of all where that element is among its competing phases.", "r²SCAN can give a metal moments that are too large, or that the real one lacks, and can choose the wrong order."], "caution": "Some of these results are doubtful; see the notes after them.", "structure": {"cell": {"a": 7.376}, "sites": [["Ca", "6b", 0, 0.5, 0.5], ["Co", "8c", 0.1168, 0.1168, 0.1168], ["Ga", "8c", 0.301, 0.301, 0.301]], "relaxed_in": "r²SCAN", "starting_structure": "a calculated one, made by putting other elements into a structure from the Materials Project or the Crystallography Open Database and relaxing it with the learned potential PET-OMat"}, "values": {"plasma_frequency_eV": 1.25, "rms_fermi_velocity_1e5_m_per_s": 2.14, "resistivity_times_mean_free_path_1e-16_ohm_m2": 73.2}, "ground_state": {"method": "r²SCAN", "program": "dft", "energy_above_hull_meV_per_atom": 72, "magnetic_order": "antiferromagnetic"}, "notes_on_the_results": {"notes": ["On their own k-mesh, these sums have 0.24 states per eV and atom at the Fermi level.", "In this method it has few carriers, whose number rests on a slight overlap of the bands, so these figures are only rough.", "The remaining notes are on the crystal's structure and ground state.", "In its magnetic order, a distortion strains the crystal by up to 0.9% and shifts atoms by up to 0.07 Å, which is averaged out in the structure that is given."]}, "run_times": {"this_property": ["r²SCAN single point with band energies, 8 runs (11 atoms, 8×8×8 k-mesh, spin-polarised): from 27 s (bands at 95 k-points) to 2.1 min (bands at 320 k-points) on 16 vCPUs, summing to 8.9 min.", "BoltzTraP2, band interpolation and Boltzmann transport, 4 runs (11 atoms, 12 bands): from 7 s (95 irreducible k-points) to 15 s (1,136 irreducible k-points) on 4 vCPUs (AMD EPYC), summing to 38 s.", "Together these used 2.4 vCPU-hours."]}}